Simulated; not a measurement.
{"property": "adsorption energy beyond DFT", "adsorbate": "HF", "adsorbate_name": "hydrogen fluoride", "adsorbate_formula": "HF", "surface": "Mo(110), with half a layer of O in threefold hollows (2×1)", "series": ["Adsorption of the hydrides of C, N, O and F on Mo(110), with half a layer of O in threefold hollows (2×1), changing the element", "Adsorption of the hydrogen halides on Mo(110), with half a layer of O in threefold hollows (2×1), changing the halogen", "Adsorption of fluorinating gases on Mo(110), with half a layer of O in threefold hollows (2×1), changing the gas", "Adsorption of HF on metals with adsorbed O, changing the metal, with its usual cover of O", "Adsorption of HF on the metals, nitrides and oxides that meet in selective deposition, changing the surface"], "definition": "The energy of the slab with one adsorbate, less those of the relaxed clean slab and the free adsorbate, so that a negative one means binding. It has no zero-point, thermal or spin–orbit term.", "slab": "The slab was cut from the bulk crystal, with 4 atomic layers. The lowest 2 are held at the bulk's places. Its cell has 64 Mo and 8 O, and one adsorbate on one side, which is 0.89 per nm².", "structures": "A value beyond DFT is from single points on r²SCAN+rVV10's lattice and structures, and not at its own minimum. The structure with the adsorbate is the lowest found in which it stays whole, from poses that learned potentials proposed. Its F is bonded to 1 Mo of the surface. It donates 1 hydrogen bond.", "methods": {"RPA": "Exact exchange and the RPA's correlation on PBEsol's orbitals, with PAW, cutoffs of 570 eV for the orbitals and 200 eV for the response, and the DFT code's own corrections for that cutoff and for the mesh. It takes the whole slab, without spin, in a cell 22 Å high, with a shifted 2×2 mesh, and the free adsorbate in a box. The slab has Fermi–Dirac smearing of 0.1 eV.", "the functionals": "Plane-wave PAW DFT, with a dipole correction and Gaussian smearing of 0.2 eV, extrapolated to none. r²SCAN+rVV10 relaxed the slabs at a cutoff of 570 eV with a Γ-centred 3×3 mesh. rev-vdW-DF2, vdW-DF2 and RPBE each relaxed the lowest structure and its references again, with no search of its own (so a looser form may be lower in it) and with the slab scaled to its own lattice, at 510 eV (570 for vdW-DF2). The free adsorbate is in a box, at Γ with 0.01 eV of smearing. The DFT code's cutoffs are the middle of a smooth edge, and its single points have its search for lower electronic states. The slab's runs have no spin."}, "known_errors": {"beyond DFT": "This sort of face and adsorbate is unchecked against measurements. Against 16 measured energies of NH₃ and small organic molecules on Cu, Ag, Au and Pt, RPA erred by 0.12 eV (18%) on average, and missed our marks for changes between like cases; r²SCAN+rVV10 erred by 0.22 eV (31%) in the same cases. In tests of convergence alone, a finer mesh or a higher response cutoff moved the RPA by 0.01 eV (1%) on average.", "the functionals": "This sort of face wasn't checked against measurements. On others r²SCAN+rVV10 mostly bound small adsorbates too strongly, with mean errors of 23% for atoms, radicals and CO on bare metals, 31% for other molecules there and 41% on bare conducting compounds. Against the RPA on its own structures, on Cu, Ru, Mo and TiN, r²SCAN+rVV10 bound molecules more strongly by 0.42 eV on average (44%, in 38 cases), and atoms and radicals by 0.45 eV (12%, in 17). rev-vdW-DF2 did so by 21% and 13%. In 70 random cases, two searches that were at least as thorough as this one differed by over 0.05 eV in five (by up to 1.2 eV, or about 50%), and in a sixth only one of them found a minimum with the molecule whole. So a lower structure is missed in a few per cent or more. In 25 cases, 1.3 to 2 times the area moved the energy by 0.02 eV on average (1%), and 0.19 at most. On ten metallic faces two more held layers moved CO's and O's energies by 0.06 eV on average (2%), and by 0.13 at most."}, "notes": ["The pattern of O is borrowed from W(110).", "In r²SCAN+rVV10 the search also met a lower product of a reaction, so the whole adsorbate is at best metastable."], "adsorption_energy_eV": {"RPA": -0.24, "r²SCAN+rVV10": -0.51, "rev-vdW-DF2": -0.4, "vdW-DF2": -0.36, "RPBE": -0.16}, "agreement": "All the methods agree on the sign.", "structure": {"about": "In Å, from the slab's nearest atom, with z along the outward normal.", "cell_ang": [[10.891, 0.0, 0.0], [-3.63, 10.268, 0.0], [0.0, 0.0, 25.0]], "adsorbate": ["F -1.76 -1.05 1.19", "H -0.92 -0.54 1.09"], "nearest_atoms_of_the_slab": ["O 0.00 0.00 0.00", "Mo -1.54 -0.91 -1.19", "O 0.80 -2.61 -0.05", "Mo 1.35 -0.99 -1.17", "O -1.00 2.52 -0.06", "Mo -4.12 -0.99 -1.18", "Mo 0.44 1.59 -1.18", "O -4.64 -2.61 -0.06", "Mo -2.41 1.69 -1.25", "Mo -0.60 -3.46 -1.24", "Mo -3.21 -3.56 -1.17"]}, "run_times": ["the RPA on PBEsol's orbitals, in the DFT code, 2 runs (72 to 74 atoms): 186 to 191 s each on one H200.", "the RPA on PBEsol's orbitals, in the DFT code (2 atoms): 12 s on one H100."]}